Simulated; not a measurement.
{"formula": "Cd2OSe", "space_group": "I-42d", "property": "point defect", "of": {"defect": "Co on Cd's site"}, "method": {"name": "HSE06 supercell at one k-point, with the atoms held where r²SCAN left them after a search in PBEsol, and corrected for its size", "program": "VASP 6.6.1, with our DFT code for the band gap and the permittivities, and pydefect 0.10.1 for the correction", "known_error": "Twelve levels of V to Ni in five semiconductors, none an oxide or halide, lay 0.2 eV too near the valence band on average and up to 0.75."}, "notes": ["Charges from +3 to −1 were calculated, in a supercell of 48 atoms whose images lie 10.4 Å apart. There, at one mean-value k-point, away from Γ, VASP relaxed 25 defect structures with PBEsol, and then, with r²SCAN, the best at each charge that the defect held. A relaxation stops, often at its first step in the second functional, once it is predicted to gain under 4 meV more in the first or 8 meV in the second, and that gain is counted. One that runs out of steps may have up to 50 meV left. The size correction (after Kumagai and Oba) uses a static permittivity of 12.2 to 12.7 by axis, from our DFT code's perturbation theory with r²SCAN. That functional gives this crystal a direct gap of only 0.29 eV, so the permittivity is a rough one, from a coarse k-mesh that avoids the points of high symmetry.", "Where Co has a partly filled d or f shell, its levels are less sure, since its structures and spins come from semilocal functionals, and a hybrid too can misplace such a shell.", "Only the nearest neighbours are listed, so longer bonds may be left out.", "The remaining notes are on the crystal's structure and ground state.", "The gap of an oxide of Zn, Cd, In or tetravalent Sn in r²SCAN is often half the real one."], "structure": {"cell": {"a": 5.609, "c": 10.962}, "sites": [["Cd", "8d", 0.1815, 0.25, 0.125], ["O", "4a", 0, 0, 0], ["Se", "4b", 0, 0, 0.5]], "relaxed_in": "r²SCAN", "starting_structure": "a calculated one from the Alexandria database"}, "values": {"host_band_gap_eV": 0.84, "stable_charges": [1, 0], "transition_levels": [{"charges": "+1/0", "above_valence_band_eV": 0.2, "below_conduction_band_eV": 0.64}]}, "ground_state": {"method": "r²SCAN", "program": "our DFT code", "energy_above_hull_meV_per_atom": 84, "magnetic_order": "none"}, "notes_on_the_results": {"notes": ["VASP then ran HSE06 on three of the defect's structures and on the perfect cell, with the atoms held. Those are the states that were stable in r²SCAN or might become so, with any other spin that lay lowest in PBEsol but that neither of the two could hold, and the hybrid hasn't tested any other charge. The valence-band top is the perfect cell's highest level, moved by r²SCAN's step from its k-point to the true top, and the gap of 0.8 eV is HSE06's by our DFT code.", "As the Fermi level rises through the gap, the defect's charge goes from +1 to 0. (+1/0) lies 0.20 eV above the valence-band top and 0.64 eV below the conduction-band bottom. No negative state was found to be stable in the gap.", "Counting from the valence-band top, the study from r²SCAN's energies, in the same gap, has (+1/0) at 0.63 eV.", "At a charge of +1, with four unpaired electrons and 78% of the atoms' spin on one Co, it has 2 O at 1.84 Å and 2 Se at 2.46 Å, where Cd had 2 O at 2.21 Å and 2 Se at 2.65 Å. At a charge of 0, with three unpaired electrons and 93% of the atoms' spin on one Co, it has 2 O at 1.95 Å and 2 Se at 2.47 Å, where Cd had 2 O at 2.21 Å and 2 Se at 2.65 Å."]}, "run_times": {"this_property": ["Our DFT code, r²SCAN single point (8 atoms, 75 k-points): 8 s on 4 vCPUs (Intel Xeon Platinum 8375C).", "Our DFT code, HSE06 single point (8 atoms, 5×5×5 k-mesh): 34 s on 16 vCPUs (AMD EPYC).", "Our DFT code, HSE06 single point with band energies (8 atoms, 5×5×5 k-mesh, bands at 3 k-points): 47 s on 16 vCPUs (AMD EPYC).", "Our DFT code, r²SCAN single point with band energies (8 atoms, 5×5×5 k-mesh, bands at 4 k-points): 7 s on 4 vCPUs (AMD EPYC).", "Our DFT code, r²SCAN DFPT permittivity and Born charges with their ground state (8 atoms, 75 k-points): 7.1 min on 4 vCPUs (Intel Xeon 6975P-C).", "Our DFT code, r²SCAN DFPT Γ-point phonons with their ground state (8 atoms, 75 k-points): 57 min on 4 vCPUs (Intel Xeon Platinum 8375C).", "pydefect, finite-size charge corrections, 29 runs: 2 to 3 s each on 4 vCPUs, summing to 69 s.", "Its runs, timed or not, include those on the perfect crystal, and the semilocal search for the defect's structures."]}}